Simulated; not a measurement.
{"formula": "MgZrIrIn", "space_group": "F-43m", "property": "dielectric response", "method": {"name": "r²SCAN perturbation theory, at 0 K", "program": "dft"}, "notes": ["In our tests on crystals that have gaps under 1.5 eV and no Pb or Bi, the electronic permittivity was up to 40% off.", "The indices and the reflectance, at normal incidence, hold well below the gap and above the vibrations, and the polarisability is by Clausius and Mossotti's relation.", "The listed frequencies are harmonic, at Γ and transverse, with each degenerate set given once. Stability away from Γ wasn't calculated.", "The static permittivity is for a cell that keeps its shape, so it leaves out any part from a piezoelectric strain.", "The values leave out spin–orbit coupling.", "The remaining notes are on the crystal's structure and ground state.", "In an intermetallic compound, boride, carbide or silicide of a transition metal, the gap in r²SCAN can be too wide as well as too narrow."], "caution": "Some of these results are doubtful; see the notes after them.", "values": {"static_permittivity": 35.5, "electronic_permittivity": 18.6, "ionic_permittivity": 16.9, "refractive_index": 4.31, "principal_refractive_indices": [4.313, 4.313, 4.313], "birefringence": 0.0, "reflectance_below_the_gap": 0.389, "electronic_polarisability_Å3_per_formula_unit": 14.6, "static_permittivity_tensor": [[35.5, 0, 0], [0, 35.5, 0], [0, 0, 35.5]], "electronic_permittivity_tensor": [[18.6, 0, 0], [0, 18.6, 0], [0, 0, 18.6]], "born_charges_e": [{"site": "Mg", "mean": 2.47}, {"site": "Zr", "mean": 1.86}, {"site": "Ir", "mean": -5.86}, {"site": "In", "mean": 1.53}], "infrared_active_frequencies_cm-1": [128, 174, 294], "permittivity_that_each_adds": [15.4, 0.87, 0.69], "other_optical_frequencies_cm-1": [], "highest_polar_longitudinal_frequency_cm-1": 300}, "structure": {"cell": {"a": 6.596}, "sites": [["Mg", "4a", 0, 0, 0], ["Zr", "4c", 0.25, 0.25, 0.25], ["Ir", "4b", 0.5, 0.5, 0.5], ["In", "4d", 0.75, 0.75, 0.75]], "relaxed_in": "r²SCAN", "starting_structure": "a calculated one from the Open Quantum Materials Database"}, "ground_state": {"method": "r²SCAN", "program": "dft", "energy_above_hull_meV_per_atom": 28, "magnetic_order": "none"}, "notes_on_the_results": {"notes": ["The k-mesh may be coarse for the vibrations. It wasn't refined further, since a small error in their forces would change the static permittivity by under 4%.", "Of the 16.9 that the ions add to the mean permittivity, 15.4 comes from the vibration at 128 cm⁻¹ (kinetic energy 53% Ir, 28% In and 11% Mg). The polar vibrations' mean frequency, weighted by what each adds and taken over inverse squares, is 131 cm⁻¹.", "The lowest optical vibration's kinetic energy is 53% Ir, 28% In and 11% Mg, and the highest one's 79% Mg and 17% Zr."], "on_the_method": {"known_error": "In our tests against measurements, in r²SCAN, electronic permittivities over 5, in transition metals' compounds, were typically 16% too high (12 crystals), and static ones from 20 to 40 were 16% off (20, mostly measured at room temperature)."}}, "run_times": {"this_property": ["r²SCAN DFPT Γ-point phonons, permittivity and Born charges with their ground state (4 atoms, 6×6×6 k-mesh, further k-points of its own for the field's response): 15 s on 4 vCPUs (AMD EPYC)."]}}